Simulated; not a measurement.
{"formula": "Ni3AuN", "space_group": "Pm-3m", "property": "magnetocrystalline anisotropy and orbital moments", "method": {"name": "r²SCAN with spin–orbit coupling, by second variation with a local stand-in for r²SCAN's exchange–correlation kernel in the spins' response", "program": "dft", "known_error": "We haven't tested its orbital moments against measurements."}, "notes": ["Orbital moments are means over a site's atoms, within atomic spheres, in second variation, and positive where parallel to the atom's spin.", "The finest k-mesh has 686 points, with 43 empty bands and a smearing of 0.1 eV."], "caution": "The crystal's structure or ground state is in some doubt; see the notes after the results.", "structure": {"cell": {"a": 3.801}, "sites": [["Ni", "3c", 0, 0.5, 0.5], ["Au", "1a", 0, 0, 0], ["N", "1b", 0.5, 0.5, 0.5]], "relaxed_in": "r²SCAN", "starting_structure": "a calculated one, made by putting other elements into a structure from the Materials Project or the Crystallography Open Database and relaxing it with the learned potential PET-OMat"}, "values": {"anisotropy_constant_MJ_per_m3": null, "spin_magnetisation_T": 0.19, "orbital_moments_μB": {"spins along a": {"Ni": 0.037, "Au": -0.003, "N": 0.003}}}, "ground_state": {"method": "r²SCAN", "program": "dft", "energy_above_hull_meV_per_atom": 0, "magnetic_order": "ferromagnetic"}, "notes_on_the_results": {"notes": ["Spin–orbit coupling is added to the collinear state by second variation. In r²SCAN the spin moments within atomic spheres are Ni 0.27, N 0.08 μB.", "The crystal and its order are cubic, so to second order in the coupling no direction is favoured. The fourth-order constant that is left isn't calculated. In a metal it is usually some hundredths of a MJ/m³, but can be much more where an atom has a large orbital moment.", "The remaining notes are on the crystal's structure and ground state.", "DFT often gives a metal weak moments that the real one lacks, so this one's may not be real."]}, "run_times": {"this_property": ["r²SCAN single point with force-theorem magnetic anisotropy (5 atoms, 686 k-points, spin-polarised): 23 s on 4 vCPUs (AMD EPYC)."]}}